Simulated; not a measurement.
{"formula": "ThPtGa", "space_group": "P-62m", "property": "dilute substitutional solute", "of": {"solute": "Cu"}, "method": {"name": "r²SCAN supercell, relaxed in a fixed cell and corrected for its strain", "program": "dft", "known_error": "In pure non-magnetic metals, plain r²SCAN missed 22 measured heats of solution by 0.13 eV on average and up to 0.5, 32 changes of volume by 0.6 Å³ and up to 3.8, with transition metals' the worst, and 18 bindings with a vacancy by 0.07 eV and up to 0.2, and all three heats at saturation were 0.3 to 0.7 eV too high; no compound was checked."}, "notes": ["One atom of Cu took the place of one of Ga or Pt or Th in a supercell of 54 atoms that repeats every 11.0 Å, and the atoms were relaxed in the fixed cell. Each of four unlike sites was calculated.", "An element's sites are numbered in the order in which the structure lists them.", "The values leave out spin–orbit coupling."], "caution": "The crystal's structure or ground state is in some doubt; see the notes after the results.", "structure": {"cell": {"a": 7.347, "c": 4.092}, "sites": [["Th", "3f", 0.4146, 0, 0], ["Pt", "1a", 0, 0, 0], ["Pt", "2d", "1/3", "2/3", 0.5], ["Ga", "3g", 0.7609, 0, 0.5]], "relaxed_in": "r²SCAN", "starting_structure": "a calculated one from the Materials Project"}, "values": {"replaces": "Ga", "heat_of_solution_from_its_element_eV": 0.2, "chemical_potential_of_the_replaced_atom_for_that_heat_from_its_element_eV": -0.79, "heat_of_solution_at_saturation_eV": 0.2, "change_of_volume_Å3_per_solute_atom": -2.6}, "ground_state": {"method": "r²SCAN", "program": "dft", "energy_above_hull_meV_per_atom": 0, "magnetic_order": "none"}, "notes_on_the_results": {"notes": ["Its heat of solution on Ga is 0.20 eV, counted from fcc Cu (space group Fm-3m). That is for the growth of the host that favours the solute most, with a chemical potential, counted from the element at 0 K, of −0.79 eV for Ga, in equilibrium with solid ThPt from the Materials Project. The heat would be 0.27 eV on Pt1, 0.36 eV on Pt2 and 1.57 eV on Th, in the growth that favours each. So those differences needn't be site preferences. The Cu prefers the site of Ga to that of Pt1 by 0.07 eV where the host is grown poorest in Ga or Pt or Th. None of the compounds of Cu that were calculated would form first in that growth, so the heat at saturation is the same. The higher the heat at saturation, the less dissolves.", "With the Cu on Ga, relaxing moves the nearest atoms: 4 Pt by 0.06 Å outwards on average; 2 Ga by 0.07 Å inwards. The Cu ends 0.05 Å off the site, and as nearest neighbours has 4 Pt at 2.80 to 2.87 Å, 2 Ga at 3.02 Å and 6 Th at 3.19 to 3.30 Å. By the cell's stress and the host's bulk modulus, each atom of Cu would shrink the crystal by 2.6 Å³, or 12% of a mean atom's volume. The Cu has next to no moment.", "On Pt1 the Cu would change the volume by −1.3 Å³, and has 6 Ga at 2.66 Å and 3 Th at 3.06 Å. On Pt2 it would change the volume by −2.0 Å³, and has 3 Ga at 2.80 Å and 6 Th at 3.03 Å. On Th it would change the volume by −10.2 Å³, ends 0.98 Å off the site, and has 2 Ga at 2.54 Å and 3 Pt at 2.72 Å.", "No site between the atoms was calculated. Each cell was relaxed again after the Cu had been pushed 0.3 Å off its place, so that no symmetry could hold it. That gained no more than 0.02 eV. A lower form may still have been missed. Zero-point motion and the entropy of vibrations are left out.", "The remaining notes are on the crystal's structure and ground state.", "Learned potentials relaxed some other structures of this formula and put them higher, and DFT didn't calculate them, so one may still be lower."]}, "run_times": {"this_property": ["Choice of a supercell: 2 s on 16 vCPUs (AMD EPYC).", "r²SCAN single point, 11 runs: from 82 s (9 atoms, 1,050 k-points) to 7.5 min (54 atoms, 175 k-points) on 16 vCPUs (Intel Xeon), summing to 38 min.", "r²SCAN relaxation in a fixed cell, 12 runs (54 atoms, 3×3×3 k-mesh): from 54 s (4 steps) to 4.5 min (5 steps) on 16 vCPUs (Intel Xeon), summing to 31 min.", "Together these used 18 vCPU-hours.", "Its runs, timed or not, include those on the perfect crystal, but not any shared ones behind its elements' energies and its competing phases."]}}